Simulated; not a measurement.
{"formula": "ZrSi2O6", "space_group": "C2/c", "property": "point defect", "of": {"defect": "N on O's site", "site": ["O", "8f", 0.1228, 0.0643, 0.6418]}, "method": {"name": "r²SCAN supercell at one k-point, searched from several starting structures in PBEsol, relaxed in VASP, given its energies by single points in our DFT code, corrected for its size, and set against HSE06's band edges", "program": "VASP 6.6.1 for the supercells' structures, with our DFT code for their energies, our DFT code for the band edges and the permittivity, and pydefect 0.10.1 for the correction", "known_error": "Twenty-four acceptors' levels were 0.26 eV from measured ones on average, and mostly too deep; formation energies were 0.5 eV off for Schottky and Frenkel pairs, nearly all in halides, and a like calculation of neutral oxygen vacancies was 0.8 eV off. All those tests but the oxygen vacancies' had VASP's energies for the supercells, and not our DFT code's. The cells weren't relaxed again in our DFT code, which would usually change the energies only slightly. A capture's relaxation and emission peak are more sensitive to that."}, "notes": ["Each charge's spin was chosen at a k-point that splits degenerate levels, and in PBEsol unless another came close there, so a higher one may be the true one. Only the nearest neighbours are listed, so longer bonds may be left out. HSE06 often makes so wide a gap too narrow, by a few tenths of an eV or, in the widest, by over 2 eV, so levels may lie further from one edge or both than is given, and one just inside the true gap may be missed. The edges' error also passes into the formation energies of charged states, and of those with a shallow or localised carrier.", "The remaining notes are on the crystal's structure and ground state.", "The gap in r²SCAN is typically 20 to 30% too narrow, by our tests."], "caution": "Some of these results are doubtful; see the notes after them.", "values": {"host_band_gap_eV": 6.79, "stable_charges": [1, 0, -1], "transition_levels": [{"charges": "+1/0", "above_valence_band_eV": null, "below_conduction_band_eV": null}, {"charges": "0/-1", "above_valence_band_eV": 2.63, "below_conduction_band_eV": 4.15}], "formation_energy_with_fermi_level_at_valence_band_top_eV": {"+1": null, "0": 2.65, "-1": 5.29}, "formation_energy_with_fermi_level_in_mid_gap_eV": 1.9, "growth_for_these_energies": {"favours_the_defect": "most", "chemical_potentials_from_elements_at_0_K_eV": {"N": -1.03, "O": -3.68}, "in_equilibrium_with": ["the phases into which the crystal would decompose, in its place", "N₂ gas at 1000 K and 1 bar", "solid SiO₂ from the Materials Project", "solid Si₂ON₂ from the Materials Project"]}, "unpaired_electrons": {"+1": null, "0": 1, "-1": 0}, "capture_of_a_carrier": {"charge_before": 0, "captures": "electron", "zero_phonon_line_eV": 4.15, "relaxation_energy_eV": null, "mean_phonon_energy_meV": null, "huang_rhys_factor": null, "classical_barrier_to_nonradiative_capture_eV": null, "emission_peak_if_radiative_eV": null, "emission_width_at_300_K_eV": null}}, "structure": {"cell": {"a": 9.901, "b": 9.202, "c": 5.373, "beta": 109.2}, "sites": [["Zr", "4e", 0, 0.1175, 0.25], ["Si", "8f", 0.2011, 0.4208, 0.2432], ["O", "8f", 0.1228, 0.0643, 0.6418], ["O", "8f", 0.1447, 0.2553, 0.2124], ["O", "8f", 0.1442, 0.4998, 0.9595]], "relaxed_in": "r²SCAN", "starting_structure": "a calculated one from the Alexandria database"}, "ground_state": {"method": "r²SCAN", "program": "our DFT code", "energy_above_hull_meV_per_atom": 58, "magnetic_order": "none"}, "notes_on_the_results": {"notes": ["Charges from +1 to −1 were calculated, in a supercell of 72 atoms whose images lie 9.9 Å apart. There, at one mean-value k-point, away from Γ, VASP relaxed 13 defect structures with PBEsol, and then, with r²SCAN, the best at each charge that the defect held. A relaxation stops, often at its first step in the second functional, once it is predicted to gain under 4 meV more in the first or 8 meV in the second, and that gain is counted. One that runs out of steps may have up to 50 meV left. The size correction (after Kumagai and Oba) uses a static permittivity of 6.6 to 8.1 by axis. Of three sites it is on the one that is lowest at a charge of −1, by 0.60 and 0.70 eV in PBEsol. Its other charges were started only there, and on another site its levels may differ.", "Aligned by the mean electrostatic potential, HSE06's valence-band top lies 0.82 eV below r²SCAN's, and its conduction-band bottom 0.38 eV above r²SCAN's, whose gap is 5.58 eV with the supercell's settings. Unless it is said below, a deep level stays put while those edges move, so its depth changes by that edge's shift.", "The formation energies and levels are from single points in our DFT code with r²SCAN, at the same k-point, on the structures that VASP relaxed: the perfect cell's and the defect's at charges of +1, 0 and −1. The elements' energies are our DFT code's too, as the chemical potentials are. The structures, the spins, the orbitals that decide which states count and the relaxation that follows a capture are VASP's. So are r²SCAN's own gap and band edges above, and the energy by which the perfect crystal traps a carrier, which therefore compares only roughly with the energies here.", "At a charge of −1, it has 1 Si at 1.67 Å and 2 Zr at 2.03 to 2.12 Å, where O had 1 Si at 1.65 Å and 2 Zr at 2.11 to 2.25 Å. At a charge of 0, with one unpaired electron and 77% of the atoms' spin on one N, it has 1 Si at 1.72 Å and 2 Zr at 2.16 to 2.26 Å, where O had 1 Si at 1.65 Å and 2 Zr at 2.11 to 2.25 Å. At a charge of +1, with two unpaired electrons and 75% of the atoms' spin on one N, it has 1 Si at 1.78 Å and 2 Zr at 2.33 to 2.57 Å, where O had 1 Si at 1.65 Å and 2 Zr at 2.11 to 2.25 Å.", "These energies put the crystal 58 meV per atom above its competing phases of other formulas, so it is taken as level with them, which narrows the chemical potentials' range or fixes them.", "At a charge of 0 the defect can capture an electron from the conduction-band bottom, which frees 4.15 eV. The energy that the atoms then give to phonons is too sensitive to the small forces that were left on the initial structure, so it isn't given, and nor is what follows from it. Any error in HSE06's gap passes into these energies. The electron is taken from its band's edge, though by this method it first traps itself in this crystal, by 0.96 eV, which would lower the zero-phonon line by as much.", "N₂ and O₂ are taken as no richer than at 1000 K and 1 bar, and all else is at 0 K. With the Fermi level less than 1.50 eV below the conduction-band bottom its energy is below zero, so it would form until it had pushed the Fermi level back. No growth is in equilibrium with so unstable a crystal. Its own atoms' chemical potentials are on average 0.06 eV higher than those that are used, and one element's may be many times that, which would shift the formation energies, but not the levels.", "With two or more holes, this defect may have a lower structure than the search found, since the atoms around it can then bond or move in more ways than were tried. So the values that this is likeliest to change aren't given, and the others are for the structures that were found."]}, "run_times": {"this_property": ["Our DFT code, r²SCAN single point, 5 runs: from 8 s (18 atoms, 45 k-points) to 40 s (72 atoms, 1 k-point, spin-polarised) on 4 vCPUs (Intel Xeon), summing to 2.2 min.", "Our DFT code, HSE06 single point with band energies (18 atoms, 24 k-points, bands at 3 k-points): 52 s on 16 vCPUs (Intel Xeon).", "Our DFT code, r²SCAN single point with band energies (18 atoms, 90 k-points, bands at 4 k-points): 53 s on 4 vCPUs (AMD EPYC 7R43).", "Our DFT code, r²SCAN DFPT Γ-point phonons, permittivity and Born charges with their ground state (18 atoms, 45 k-points, further k-points of its own for the field's response): 26 s on 16 vCPUs (AMD EPYC).", "pydefect, finite-size charge corrections, 14 runs: 2 to 4 s each on 4 vCPUs (AMD EPYC), summing to 38 s.", "Its runs, timed or not, include those on the perfect crystal, and any on an element, but not those behind its hull of competing phases."]}}